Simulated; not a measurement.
{"formula": "GdSn3", "space_group": "Pm-3m", "property": "Mössbauer parameters", "of": {"nucleus": "155Gd"}, "method": {"name": "r²SCAN", "program": "dft", "known_error": "In our tests its isomer shifts missed 17 measured ones by 0.02 mm/s on average, of a range of 0.7."}, "notes": ["The parameters are for atoms at rest. Velocities are for the γ ray of 86.5 keV. The coupling is eQVzz, for the ground level's tabulated quadrupole moment Q of +1270 mb (Stone, IAEA, INDC(NDS)-0833, 2021).", "The isomer shift is against a source in SmPd₃, from the density at the nucleus by a straight line that is fitted to the measured shifts of 17 sites. Thirteen of those sites are in closely related silicides, and none is in an oxide. In our tests on three metals, Vzz was 0.4 to 1.6 times the measured one.", "Spin–orbit coupling is left out, which can move the gradients at and beside Gd and Sn. In our tests it moved some heavy elements' by next to nothing, and Bi's in Bi₂Se₃ by over half.", "The gradients are those of the magnetic state, whose order, uneven filling of the orbitals or slight distortion can give a site a gradient or an asymmetry that the structure's symmetry forbids.", "The remaining notes are on the crystal's structure and ground state.", "r²SCAN puts grey tin, the reference for Sn, about 0.1 eV per atom too far below white tin, the metal (against the real difference in Mehl et al., arXiv:2010.07168). So a metal's formation energy can be about 0.1 eV too high for each Sn atom, as our fit to measured intermetallics also finds, with a wide scatter. That changes its energy above the hull only where elemental Sn is a competing phase.", "r²SCAN can choose the wrong magnetic order in a metal."], "caution": "Some of these results are doubtful; see the notes after them.", "values": {"sites": {"Gd": {"isomer_shift_mm_per_s": 0.65, "quadrupole_coupling_mm_per_s": -0.03}}}, "structure": {"cell": {"a": 4.704}, "sites": [["Gd", "1a", 0, 0, 0], ["Sn", "3c", 0, 0.5, 0.5]], "relaxed_in": "r²SCAN", "starting_structure": "a measured one from the Crystallography Open Database"}, "ground_state": {"method": "r²SCAN", "program": "dft", "energy_above_hull_meV_per_atom": 46, "magnetic_order": "antiferromagnetic"}, "notes_on_the_results": {"notes": ["At Gd, a coarser mesh of k-points changes the quadrupole coupling by 0.02 mm/s.", "So its gradient, in 10²¹ V/m², isn't given as a value: Vzz = −0.079 along ⟨100⟩ and η = 0.", "No hyperfine field is given, since in our tests at Eu and Gd its contact part was 3 to 8 times the whole measured field.", "The structure's symmetry would allow no gradient at Gd, but the magnetic order, or a distortion too slight to be shown, breaks that symmetry."]}, "run_times": {"this_property": ["r²SCAN single point with electric field gradients, 2 runs (8 atoms, spin-polarised): 19 s (968 k-points) and 37 s (1,960 k-points) on 16 vCPUs (AMD EPYC)."]}}